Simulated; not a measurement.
{"material": "amorphous SiO₂/largely crystalline HfO₂ with an oxide layer of 75% Ta and 25% Ga", "family": "dipole layers between amorphous silica and largely crystalline hafnia", "design": {"dopant": "Ga", "codopant": "Ta", "share": 75}, "added_cations_1e14_per_cm2": {"Ga": 1.81, "Ta": 5.44}, "method": "Learned potentials made this structure. NEP89 quenched the two films, and PET-MAD relaxed them, and then, with every mass set to 25 u, melted the middle of the stack at 5000 K, held it at 3200 K for 4.5 ps, cooled it to 1400 K in 9 ps and then to 100 K, and relaxed it. r²SCAN at 500 eV (PAW, Γ point, dipole correction) then relaxed it for up to 12 steps, towards 0.12 eV/Å. Atoms tagged 0 stayed where the potentials put them, and those tagged 2 moved as one body. The undoped stacks' and crystalline oxides' values were calculated beforehand in the DFT code, with the same PAW files. A threshold shift is the vacuum step of a blank, which is the same stack with a layer of HfO₂, less this stack's.", "check_against_measurements": "This method missed its check: for six elements, differences between mean shifts were 0.32 V off, where 0.25 was allowed and predicting no change gives 0.44. That supports a large change's direction, and not its size. The other quantities are unchecked. No measured shift was compared for Ga.", "limits": "There is no silicon channel, gate metal or fixed charge, and the layer was put at the interface by hand. The potentials have no explicit long-range electrostatics. PET-MAD's energies favour large dipoles more than r²SCAN's do, so it probably exaggerates differences between layers. The slab's free faces can set its gap. The melt's height is fixed by an assumed volume for each oxide, which the added thickness mostly repeats.", "note": "This is one small glass. Its step scatters from glass to glass by 0.6 to 1.2 V, depending on the layer, so only the mean of many is a prediction. A state's shares are as the DFT code divides it among the atoms, and another division would give other shares.", "zero_of_the_shifts": "The blank only adds HfO₂ to HfO₂, which should shift nothing, yet its vacuum step lies 0.26 ± 0.05 V from that of the stack with no layer, for an unknown cause. So the zero of these shifts is unsure by about that much, and those from the blank were mostly more negative than the measured ones. This layer's mean shift is negative from the blank and positive from the stack with no layer, so the calculation doesn't show which way it moves a threshold.", "threshold_shift_of_all_cells_V": {"mean": -0.124, "standard_error": 0.075, "cells": 127, "mean_from_the_stack_with_no_layer": 0.145}, "r2SCAN": {"vacuum_step_hafnia_less_silica_eV": -1.222, "slab_gap_eV": 2.424, "highest_filled_state_shares": {"O": 0.94, "Si": 0.06, "Hf": 0.0, "Ta": 0.0, "Ga": 0.0}, "lowest_empty_state_shares": {"O": 0.36, "Si": 0.02, "Hf": 0.05, "Ta": 0.5, "Ga": 0.07}, "threshold_shift_V": -0.438, "largest_force_left_eV_per_angstrom": 0.075, "dopants": {"Ga": {"effective_coordination_number": 4.07, "oxygen_bond_angstrom": 1.887, "share_of_its_oxygens_on_Si": 0.44, "share_of_its_oxygens_on_Hf": 0.44}, "Ta": {"effective_coordination_number": 4.68, "oxygen_bond_angstrom": 1.921, "share_of_its_oxygens_on_Si": 0.2, "share_of_its_oxygens_on_Hf": 0.6}}, "Si_O_Si_bridges": 44, "oxygens_on_one_Si": 8, "O_O_bonds": 0}, "structure_from_the_learned_potentials": {"cell_angstrom": [10.5, 10.5, 30.0], "elements": "O O O O O O Si O O O O Si O Si O O O O O O Si Si O O O Si O O Si Si O O Si O O O Si Si O O O Si O Si O Si O O O O O Si Si Si O O Si Si O Si O Si O Si O O O Si O O O Si O Hf Hf O O Hf O Hf Hf O O Hf O O Hf O O O O O Hf Hf Hf O O O O O O Hf O Hf O O O Hf O Hf O Hf Hf Hf O O Hf O O O O O O Hf O O O O O O O O Hf O O O Hf Hf O O Hf Hf O O Ta Ta Ta O O Ta O O O O O O O O Ta O Ga O O Ga O O O Ta O O", "tags": "01110010100100101010101110010100001011001011010001100111001001001101110112221122112222222111111122212222122211122111112121111222112112212122211111111111111111111111111111", "positions_angstrom": [[5.513, 0.102, 5.787], [9.502, 0.419, 9.764], [8.413, 4.621, 13.49], [6.476, 7.187, 10.439], [1.048, 9.253, 6.55], [4.401, 6.578, 8.675], [5.87, 3.477, 10.189], [0.268, 1.223, 5.746], [5.272, 2.131, 10.908], [9.171, 1.807, 7.732], [7.974, 6.078, 5.617], [4.769, 1.871, 12.404], [6.774, 4.021, 6.596], [9.333, 6.546, 8.359], [8.51, 8.881, 11.119], [2.059, 8.61, 8.864], [7.889, 6.889, 12.566], [5.366, 3.629, 8.677], [9.085, 6.61, 10.0], [2.837, 3.448, 9.237], [5.166, 7.652, 9.607], [8.251, 4.642, 6.396], [5.197, 4.72, 11.002], [7.506, 3.411, 10.462], [0.491, 5.586, 13.074], [6.03, 10.327, 8.801], [4.247, 4.987, 6.633], [6.793, 0.114, 10.223], [10.263, 1.562, 8.884], [2.414, 8.492, 10.449], [8.074, 7.434, 7.804], [4.642, 2.486, 6.378], [9.298, 1.867, 6.112], [9.106, 3.44, 5.674], [7.312, 6.011, 15.286], [2.879, 0.58, 6.286], [8.33, 10.421, 10.749], [1.67, 5.842, 11.964], [4.71, 0.629, 8.26], [7.489, 8.835, 5.691], [4.288, 3.304, 13.04], [4.408, 0.924, 6.67], [1.638, 7.305, 11.257], [2.151, 0.698, 12.01], [7.22, 0.104, 7.747], [4.578, 4.821, 12.491], [5.75, 8.758, 8.564], [9.016, 5.047, 7.785], [2.831, 7.26, 6.73], [1.94, 9.894, 11.092], [9.628, 9.492, 14.177], [1.318, 0.357, 6.666], [1.547, 7.996, 7.456], [1.698, 3.317, 10.243], [1.265, 4.726, 10.9], [10.061, 2.96, 12.776], [7.268, 7.373, 6.371], [4.265, 6.544, 7.053], [3.799, 4.703, 18.868], [5.257, 3.793, 7.065], [1.049, 0.831, 8.203], [10.037, 4.383, 13.646], [5.643, 7.14, 6.411], [7.098, 10.354, 6.135], [1.893, 2.103, 11.307], [4.034, 8.281, 10.599], [0.276, 7.023, 7.739], [7.316, 5.821, 13.652], [4.788, 8.12, 16.275], [10.475, 2.837, 9.871], [8.124, 0.929, 5.474], [7.99, 7.348, 11.001], [10.274, 2.329, 19.423], [0.445, 2.007, 24.096], [0.446, 7.262, 24.094], [5.698, 3.16, 24.517], [10.01, 6.632, 15.381], [2.291, 3.408, 19.154], [9.199, 8.412, 24.519], [9.196, 9.847, 22.99], [0.645, 0.836, 20.389], [8.056, 0.446, 18.626], [2.19, 8.41, 24.52], [7.445, 7.264, 24.099], [7.445, 0.758, 22.509], [3.945, 0.758, 22.507], [2.196, 4.596, 22.997], [5.696, 8.412, 24.526], [9.196, 5.97, 24.467], [0.709, 4.859, 18.769], [0.351, 9.893, 18.946], [2.153, 4.784, 20.875], [8.959, 9.026, 18.903], [2.126, 8.919, 18.885], [7.436, 1.012, 20.434], [8.356, 2.846, 17.207], [7.449, 3.484, 22.703], [3.946, 6.009, 22.512], [0.449, 6.001, 22.514], [6.22, 3.378, 15.661], [0.447, 3.475, 22.705], [3.945, 7.26, 24.098], [5.693, 0.72, 24.464], [2.194, 9.845, 22.989], [4.145, 9.788, 18.876], [0.446, 8.725, 22.696], [2.198, 5.968, 24.469], [5.697, 4.601, 22.993], [9.292, 9.339, 16.866], [3.856, 0.824, 20.332], [1.734, 3.264, 17.1], [5.695, 9.848, 22.995], [9.199, 4.598, 22.996], [9.093, 3.832, 19.091], [2.079, 7.348, 20.256], [9.379, 4.762, 20.805], [2.028, 1.216, 16.627], [5.75, 0.056, 20.802], [2.194, 3.157, 24.525], [9.124, 10.29, 20.812], [3.946, 3.483, 22.708], [10.47, 4.02, 15.142], [2.23, 2.121, 20.817], [3.839, 6.054, 20.369], [2.228, 1.218, 18.614], [9.194, 0.717, 24.463], [3.946, 8.732, 22.71], [0.445, 0.751, 22.511], [4.603, 2.322, 19.316], [7.366, 2.921, 19.837], [7.444, 6.01, 22.515], [2.38, 9.69, 16.883], [0.724, 5.141, 16.628], [9.196, 3.16, 24.522], [5.694, 5.97, 24.467], [5.216, 7.367, 19.763], [7.446, 2.014, 24.092], [0.452, 6.116, 20.436], [7.445, 8.732, 22.708], [2.194, 0.715, 24.461], [3.945, 2.01, 24.093], [8.582, 0.902, 16.696], [2.244, 9.98, 20.77], [7.082, 8.485, 18.284], [10.481, 8.331, 15.61], [2.894, 7.705, 16.19], [5.235, 8.373, 18.204], [8.695, 0.932, 12.025], [1.706, 8.351, 14.781], [5.635, 1.653, 15.308], [0.995, 7.621, 17.243], [9.668, 7.426, 19.75], [3.182, 5.64, 12.564], [5.428, 4.808, 20.907], [0.118, 1.009, 15.765], [5.753, 5.508, 13.368], [9.142, 5.162, 17.417], [6.516, 4.849, 18.056], [7.504, 4.579, 16.562], [8.31, 1.476, 14.754], [5.636, 3.833, 19.401], [3.355, 7.414, 18.097], [6.557, 0.506, 16.394], [8.967, 2.777, 11.296], [1.141, 0.656, 13.264], [2.475, 5.903, 15.906], [3.681, 0.699, 12.515], [9.827, 0.804, 13.864], [3.832, 1.501, 15.729], [5.89, 1.33, 13.467]]}, "structure_after_r2SCAN": {"cell_angstrom": [10.5, 10.5, 30.0], "elements": "O O O O O O Si O O O O Si O Si O O O O O O Si Si O O O Si O O Si Si O O Si O O O Si Si O O O Si O Si O Si O O O O O Si Si Si O O Si Si O Si O Si O Si O O O Si O O O Si O Hf Hf O O Hf O Hf Hf O O Hf O O Hf O O O O O Hf Hf Hf O O O O O O Hf O Hf O O O Hf O Hf O Hf Hf Hf O O Hf O O O O O O Hf O O O O O O O O Hf O O O Hf Hf O O Hf Hf O O Ta Ta Ta O O Ta O O O O O O O O Ta O Ga O O Ga O O O Ta O O", "tags": "01110010100100101010101110010100001011001011010001100111001001001101110112221122112222222111111122212222122211122111112121111222112112212122211111111111111111111111111111", "positions_angstrom": [[5.513, 0.102, 5.787], [9.506, 0.433, 9.771], [8.307, 4.792, 13.614], [6.47, 7.194, 10.417], [1.048, 9.253, 6.55], [4.401, 6.578, 8.675], [5.832, 3.534, 10.201], [0.268, 1.223, 5.746], [5.249, 2.196, 10.95], [9.171, 1.807, 7.732], [7.974, 6.078, 5.617], [4.719, 1.956, 12.438], [6.774, 4.021, 6.596], [9.333, 6.546, 8.359], [8.476, 8.958, 11.087], [2.059, 8.61, 8.864], [7.885, 6.993, 12.52], [5.366, 3.629, 8.677], [9.088, 6.653, 9.995], [2.837, 3.448, 9.237], [5.153, 7.661, 9.604], [8.251, 4.642, 6.396], [5.122, 4.776, 10.984], [7.467, 3.525, 10.48], [0.371, 5.752, 12.982], [6.03, 10.327, 8.801], [4.247, 4.987, 6.633], [6.769, 0.181, 10.215], [10.263, 1.562, 8.884], [2.412, 8.552, 10.444], [8.074, 7.434, 7.804], [4.642, 2.486, 6.378], [9.298, 1.867, 6.112], [9.106, 3.44, 5.674], [7.196, 6.41, 15.213], [2.879, 0.58, 6.286], [8.304, 10.506, 10.754], [1.6, 5.919, 11.918], [4.71, 0.629, 8.26], [7.489, 8.835, 5.691], [4.266, 3.41, 13.07], [4.408, 0.924, 6.67], [1.604, 7.383, 11.23], [2.095, 0.772, 12.011], [7.22, 0.104, 7.747], [4.518, 4.92, 12.472], [5.75, 8.758, 8.564], [9.016, 5.047, 7.785], [2.831, 7.26, 6.73], [1.963, 9.969, 11.073], [9.436, 9.831, 14.229], [1.318, 0.357, 6.666], [1.547, 7.996, 7.456], [1.68, 3.366, 10.224], [1.226, 4.779, 10.864], [9.966, 3.158, 12.787], [7.268, 7.373, 6.371], [4.265, 6.544, 7.053], [3.678, 5.307, 18.88], [5.257, 3.793, 7.065], [1.049, 0.831, 8.203], [9.938, 4.593, 13.651], [5.643, 7.14, 6.411], [7.098, 10.354, 6.135], [1.854, 2.188, 11.324], [4.028, 8.307, 10.596], [0.276, 7.023, 7.739], [7.23, 6.021, 13.625], [4.645, 8.659, 16.307], [10.458, 2.862, 9.855], [8.124, 0.929, 5.474], [7.982, 7.421, 10.958], [10.158, 2.934, 19.44], [0.323, 2.676, 24.113], [0.324, 7.93, 24.111], [5.576, 3.829, 24.534], [9.96, 7.033, 15.372], [2.176, 4.009, 19.18], [9.077, 9.08, 24.536], [9.074, 10.516, 23.007], [0.51, 1.441, 20.406], [7.947, 1.023, 18.658], [2.068, 9.078, 24.537], [7.323, 7.932, 24.116], [7.323, 1.426, 22.526], [3.823, 1.426, 22.524], [2.074, 5.265, 23.014], [5.574, 9.08, 24.544], [9.074, 6.638, 24.485], [0.599, 5.453, 18.761], [0.221, 10.476, 18.976], [2.035, 5.402, 20.885], [8.826, 9.603, 18.952], [2.005, 9.531, 18.933], [7.312, 1.625, 20.451], [8.249, 3.324, 17.198], [7.327, 4.152, 22.72], [3.824, 6.678, 22.529], [0.327, 6.669, 22.532], [6.141, 3.797, 15.6], [0.325, 4.143, 22.722], [3.823, 7.928, 24.116], [5.571, 1.388, 24.481], [2.072, 10.513, 23.006], [4.038, 10.381, 18.915], [0.324, 9.393, 22.713], [2.076, 6.636, 24.486], [5.575, 5.269, 23.01], [9.164, 9.84, 16.917], [3.738, 1.436, 20.35], [1.636, 3.777, 17.137], [5.573, 10.517, 23.012], [9.077, 5.267, 23.013], [8.97, 4.426, 19.11], [1.95, 7.967, 20.29], [9.274, 5.361, 20.811], [1.935, 1.727, 16.667], [5.634, 0.68, 20.823], [2.072, 3.825, 24.542], [9.003, 10.913, 20.843], [3.824, 4.151, 22.725], [10.435, 4.366, 15.148], [2.105, 2.738, 20.82], [3.72, 6.671, 20.378], [2.121, 1.75, 18.65], [9.072, 1.386, 24.48], [3.824, 9.4, 22.727], [0.323, 1.419, 22.528], [4.486, 2.924, 19.328], [7.246, 3.528, 19.853], [7.322, 6.679, 22.532], [2.277, 10.225, 16.924], [0.615, 5.59, 16.609], [9.074, 3.828, 24.539], [5.572, 6.638, 24.484], [5.114, 7.971, 19.813], [7.324, 2.682, 24.109], [0.342, 6.713, 20.444], [7.323, 9.4, 22.725], [2.072, 1.383, 24.478], [3.823, 2.678, 24.11], [8.441, 1.385, 16.707], [2.121, 10.609, 20.801], [6.953, 9.071, 18.315], [10.338, 8.755, 15.667], [2.764, 8.231, 16.249], [5.11, 8.957, 18.24], [8.637, 1.083, 11.988], [1.555, 8.854, 14.848], [5.519, 2.07, 15.299], [0.867, 8.177, 17.293], [9.537, 8.006, 19.78], [3.097, 5.693, 12.546], [5.308, 5.424, 20.912], [0.052, 1.43, 15.724], [5.684, 5.669, 13.308], [9.028, 5.631, 17.375], [6.391, 5.354, 18.007], [7.382, 5.013, 16.528], [8.207, 1.826, 14.737], [5.506, 4.441, 19.408], [3.233, 8.0, 18.162], [6.415, 1.001, 16.474], [8.946, 2.864, 11.251], [1.01, 0.759, 13.201], [2.35, 6.427, 15.959], [3.608, 0.804, 12.568], [9.751, 1.119, 13.893], [3.716, 1.98, 15.754], [5.82, 1.462, 13.533]]}, "run_times": ["melt and quench of 2 cells with the learned potential PET-MAD, 64 runs (170 atoms): 2,412 to 5,219 s each on 4 vCPUs (AMD EPYC, Intel Xeon).", "r²SCAN relaxation, 128 runs (170 atoms): 120 to 754 s each on 16 vCPUs (AMD EPYC, Intel Xeon).", "HSE06 single point, 4 runs (170 atoms): 473 to 785 s each on 16 vCPUs (AMD EPYC, Intel Xeon)."]}